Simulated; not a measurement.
{"material": "Ti₃Pt on BAs(001)", "family": "metallic compounds on III–V and II–VI semiconductors", "design": {"semiconductor": "BAs", "face": "(001)", "contact": "Ti3Pt"}, "name": "Ti₃Pt on BAs(001)", "semiconductor": "BAs", "semiconductor_face": "(001)", "contact": "Ti3Pt", "contact_structure": "relaxed from COD 1523943", "contact_space_group": "Pm-3n", "spin": "none, so any magnetic order is left out", "terminating_element": null, "segregated_element": null, "method": "Periodic cells of alternating semiconductor and contact, each with two interfaces and its own orientation of the contact, which takes the strain. The learned potential PET-MAD chose each cell's endings and arrangement. Our DFT code then relaxed all but the semiconductor's middle in r²SCAN (PAW, 480 eV). A barrier joins r²SCAN's Fermi level to the bulk's HSE06 band edges through the electrostatic potential in that middle, with spin–orbit coupling in the valence edge. It and the interface energy are means of the cell's two interfaces. The interface energy is against the bulk semiconductor and the strained contact, whose strain energy is the learned potential's, at the chemical potentials given, which are in the middle of any range that is left free, and against the pure element for any added atoms. That with no reservoir has each cell at the potentials that favour it least, of those that the two crystals allow. A relaxation has settled once its forces are under 0.12 eV/Å and the next step promises under 0.03 eV, or once they are under 0.35 eV/Å and two steps have gained under 0.03 eV.", "check_against_measurements": {"summary": "This method failed its comparison with measurements on such contacts. Against 47 published barriers of cleanly laid contacts on III–V crystals, nearly all pure metals and two on an antimony-covered face, it was 0.30 eV off (root mean square), and 0.19 eV too low on average. The difference between two contacts on one crystal was 0.22 eV off, which is worse than the 0.17 eV of predicting none, though the difference between two semiconductors under one metal did beat that. These compounds, the ordered alloys and interface energies are unchecked. So these values are this method's, and aren't known to be a real contact's.", "properties": {}}, "notes": ["arsenic's chemical potential is against its layers as r²SCAN relaxed them, which lie much further apart than in grey arsenic", "every interface is clean and at 0 K; the search lets the outer 3 to 4 Å of each crystal mix, which for a reactive metal can take up most or all of the contact, as that may be only 11 Å thick", "the search is short and can miss the lowest arrangement, and the barriers have no image lowering or band bending", "the k-mesh is shifted to leave out the zone's centre, so states at a band's very edge aren't sampled; a negative barrier means that the Fermi level lies in the band, and its size is rough", "VASP supplied the band edges' small steps from the k-mesh to the true extrema, and the spin–orbit shift"], "caution": "Some of these results are doubtful; see the notes after them.", "electron_barrier_eV": 0.94, "hole_barrier_eV": 0.82, "hse06_band_gap_eV": 1.76, "interface_energy_J_per_m2": 0.45, "interface_energy_with_no_reservoir_J_per_m2": 0.82, "values_are": "means over the cells", "cells_without_a_result": 0, "barrier_standard_error_eV": 0.11, "barrier_standard_error_is": "from these cells' scatter", "chemical_potentials_against_the_elements_eV": {"B": -0.1, "As": -0.1, "Ti": -0.47, "Pt": -1.4}, "cells": [{"contact_face": "(110)", "contact_strains_percent": [1.1, -4.7], "area_angstrom2": 68.7, "formula": "As54B48Pt16Ti44", "electron_barrier_eV": 0.72, "hole_barrier_eV": 1.04, "interface_energy_J_per_m2": 0.74, "k_mesh": [4, 4, 1], "largest_force_eV_per_angstrom": 0.101, "relaxation_settled": true, "thickest_mixed_layer_angstrom": 0.0, "contact_atoms": 60, "contact_atoms_over_3.6_angstrom_from_the_semiconductors": 38, "structure_from_the_learned_potential": {"lattice_angstrom": [[6.769, 0.0, 0.0], [0.0, 10.154, 0.0], [3.382, 0.848, 34.456]], "species": ["Ti", "Ti", "Ti", "Ti", "Ti", "Ti", "Ti", "Ti", "Pt", "Pt", "Pt", "Pt", "Ti", "Ti", "As", "As", "As", "As", "As", "As", "B", "B", "B", "B", "B", "B", "As", "As", "As", "As", "As", "As", "B", "B", "B", "B", "B", "B", "As", "As", "As", "As", "As", "As", "B", "B", "B", "B", "B", "B", "As", "As", "As", "As", "As", "As", "B", "B", "B", "B", "B", "B", "As", "As", "As", "As", "As", "As", "B", "B", "B", "B", "B", "B", "As", "As", "As", "As", "As", "As", "B", "B", "B", "B", "B", "B", "As", "As", "As", "As", "As", "As", "B", "B", "B", "B", "B", "B", "As", "As", "As", "As", "As", "As", "B", "B", "B", "B", "B", "B", "As", "As", "As", "As", "As", "As", "Ti", "Ti", "Ti", "Ti", "Ti", "Ti", "Pt", "Pt", "Pt", "Pt", "Ti", "Ti", "Ti", "Ti", "Ti", "Ti", "Ti", "Ti", "Ti", "Ti", "Ti", "Ti", "Pt", "Pt", "Pt", "Pt", "Ti", "Ti", "Ti", "Ti", "Ti", "Ti", "Ti", "Ti", "Ti", "Ti", "Ti", "Ti", "Pt", "Pt", "Pt", "Pt", "Ti", "Ti", "Ti", "Ti"], "cartesian_positions_angstrom": [[1.696, 3.398, -12.845], [1.678, 0.816, -12.766], [1.707, 5.968, -12.79], [1.69, 8.463, -12.69], [6.085, 4.688, -11.695], [4.063, 2.095, -11.682], [6.07, 9.731, -11.394], [4.087, 7.199, -11.397], [3.435, 4.634, -11.221], [6.72, 2.154, -11.213], [3.354, 9.827, -10.943], [0.032, 7.104, -10.95], [1.694, 3.385, -9.577], [5.075, 3.39, -9.262], [6.768, 5.35, -9.115], [3.388, 1.422, -9.111], [3.405, 8.308, -8.996], [6.747, 8.615, -8.993], [3.401, 5.425, -8.947], [6.754, 1.339, -8.947], [1.692, 8.461, -7.82], [1.674, 5.148, -7.833], [1.711, 1.623, -7.83], [5.075, 8.462, -7.77], [5.111, 5.143, -7.773], [5.046, 1.626, -7.772], [1.694, 3.386, -6.653], [1.663, 6.801, -6.565], [1.721, 10.124, -6.566], [5.079, 3.385, -6.573], [5.059, 10.127, -6.535], [5.093, 6.797, -6.536], [3.382, -0.005, -5.356], [3.374, 3.394, -5.407], [3.374, 6.775, -5.387], [0.01, -0.004, -5.386], [0.014, 3.379, -5.407], [0.001, 6.776, -5.356], [3.379, 1.696, -4.189], [3.378, 5.086, -4.194], [3.381, 8.458, -4.176], [0.008, 1.686, -4.194], [0.007, 5.077, -4.189], [0.004, 8.467, -4.176], [5.077, 8.461, -2.992], [5.077, 1.692, -2.992], [5.077, 5.077, -2.992], [1.692, 8.461, -2.992], [1.692, 1.692, -2.992], [1.692, 5.077, -2.992], [5.077, 0.0, -1.795], [5.077, 3.384, -1.795], [5.077, 6.769, -1.795], [1.692, 0.0, -1.795], [1.692, 3.384, -1.795], [1.692, 6.769, -1.795], [0.0, 6.769, -0.598], [0.0, 0.0, -0.598], [0.0, 3.384, -0.598], [3.384, 6.769, -0.598], [3.384, 0.0, -0.598], [3.384, 3.384, -0.598], [0.0, 8.461, 0.598], [0.0, 1.692, 0.598], [0.0, 5.077, 0.598], [3.384, 8.461, 0.598], [3.384, 1.692, 0.598], [3.384, 5.077, 0.598], [1.692, 5.077, 1.795], [1.692, 8.461, 1.795], [1.692, 1.692, 1.795], [5.077, 5.077, 1.795], [5.077, 8.461, 1.795], [5.077, 1.692, 1.795], [1.692, 6.769, 2.992], [1.692, 0.0, 2.992], [1.692, 3.384, 2.992], [5.077, 6.769, 2.992], [5.077, 0.0, 2.992], [5.077, 3.384, 2.992], [3.38, 3.386, 4.184], [3.38, 6.766, 4.183], [3.381, -0.001, 4.189], [0.003, 3.383, 4.189], [0.003, 6.769, 4.182], [0.004, -0.004, 4.184], [3.379, 5.079, 5.378], [3.384, 8.452, 5.382], [3.382, 1.698, 5.379], [0.0, 5.084, 5.382], [0.005, 8.456, 5.378], [0.002, 1.685, 5.378], [5.076, 1.69, 6.56], [5.07, 5.08, 6.564], [5.083, 8.454, 6.564], [1.691, 1.691, 6.581], [1.692, 5.077, 6.588], [1.69, 8.457, 6.588], [5.063, 10.148, 7.733], [5.092, 3.389, 7.733], [5.078, 6.767, 7.756], [1.68, 3.389, 7.769], [1.704, 10.147, 7.768], [1.692, 6.769, 7.796], [3.412, 3.352, 8.898], [6.74, 0.03, 8.901], [3.407, 10.127, 8.993], [6.745, 3.402, 8.996], [3.424, 6.818, 9.006], [6.727, 6.711, 9.01], [3.49, 5.059, 10.135], [6.661, 8.476, 10.134], [3.476, 1.662, 10.156], [6.674, 1.718, 10.168], [3.503, 8.52, 10.362], [6.647, 5.011, 10.365], [1.69, 6.767, 10.739], [1.591, 10.157, 10.935], [1.796, 3.368, 10.947], [5.077, 6.764, 11.4], [5.467, 0.148, 11.782], [4.652, 3.222, 11.797], [0.134, 8.093, 12.786], [3.24, 5.452, 12.779], [3.247, 0.599, 12.888], [0.117, 2.791, 12.884], [0.637, 5.399, 13.148], [2.737, 8.142, 13.156], [0.715, 0.405, 13.684], [2.656, 2.987, 13.692], [5.068, 1.693, 14.595], [5.075, 6.779, 14.437], [5.037, 9.301, 14.548], [5.103, 4.253, 14.536], [0.855, 3.004, 15.459], [0.874, 8.001, 15.302], [2.511, 0.388, 15.476], [2.503, 5.553, 15.291], [6.765, 0.404, 16.349], [6.794, 5.523, 16.234], [3.378, 2.982, 16.34], [3.355, 8.028, 16.247], [5.918, 2.948, 17.215], [5.889, 8.053, 17.18], [4.226, 0.43, 17.242], [4.26, 5.507, 17.159], [1.675, 1.686, 18.148], [1.7, 6.79, 18.065], [1.668, 9.296, 18.136], [1.709, 4.256, 18.076], [4.248, 2.972, 19.017], [4.232, 8.031, 19.029], [5.898, 0.417, 19.067], [5.913, 5.518, 18.979], [3.363, 0.414, 19.977], [3.369, 5.516, 19.915], [6.785, 2.962, 19.935], [6.777, 8.055, 19.953], [2.496, 2.947, 20.773], [2.466, 8.084, 20.89], [0.909, 0.392, 20.908], [0.886, 5.534, 20.751]]}, "structure_relaxed_in_r2scan": {"lattice_angstrom": [[6.769, 0.0, 0.0], [0.0, 10.154, 0.0], [3.382, 0.846, 34.549]], "species": ["Ti", "Ti", "Ti", "Ti", "Ti", "Ti", "Ti", "Ti", "Pt", "Pt", "Pt", "Pt", "Ti", "Ti", "As", "As", "As", "As", "As", "As", "B", "B", "B", "B", "B", "B", "As", "As", "As", "As", "As", "As", "B", "B", "B", "B", "B", "B", "As", "As", "As", "As", "As", "As", "B", "B", "B", "B", "B", "B", "As", "As", "As", "As", "As", "As", "B", "B", "B", "B", "B", "B", "As", "As", "As", "As", "As", "As", "B", "B", "B", "B", "B", "B", "As", "As", "As", "As", "As", "As", "B", "B", "B", "B", "B", "B", "As", "As", "As", "As", "As", "As", "B", "B", "B", "B", "B", "B", "As", "As", "As", "As", "As", "As", "B", "B", "B", "B", "B", "B", "As", "As", "As", "As", "As", "As", "Ti", "Ti", "Ti", "Ti", "Ti", "Ti", "Pt", "Pt", "Pt", "Pt", "Ti", "Ti", "Ti", "Ti", "Ti", "Ti", "Ti", "Ti", "Ti", "Ti", "Ti", "Ti", "Pt", "Pt", "Pt", "Pt", "Ti", "Ti", "Ti", "Ti", "Ti", "Ti", "Ti", "Ti", "Ti", "Ti", "Ti", "Ti", "Pt", "Pt", "Pt", "Pt", "Ti", "Ti", "Ti", "Ti"], "cartesian_positions_angstrom": [[1.692, 3.392, -12.915], [1.658, 0.81, -12.883], [1.72, 5.961, -12.893], [1.687, 8.456, -12.848], [6.144, 4.747, -11.715], [4.004, 2.031, -11.703], [6.033, 9.715, -11.585], [4.116, 7.209, -11.59], [3.394, 4.597, -11.204], [6.766, 2.178, -11.2], [3.298, 9.718, -11.023], [0.077, 7.208, -11.027], [1.695, 3.388, -9.676], [5.079, 3.384, -9.4], [6.769, 5.398, -9.123], [3.386, 1.373, -9.12], [3.408, 8.245, -8.989], [6.747, 8.676, -8.989], [3.394, 5.511, -8.944], [6.762, 1.261, -8.942], [1.693, 8.461, -7.804], [1.674, 5.164, -7.824], [1.712, 1.606, -7.821], [5.078, 8.461, -7.767], [5.122, 5.156, -7.785], [5.034, 1.614, -7.783], [1.693, 3.385, -6.664], [1.659, 6.796, -6.561], [1.726, 10.126, -6.56], [5.077, 3.385, -6.614], [5.051, 10.126, -6.541], [5.104, 6.797, -6.542], [3.384, -0.006, -5.346], [3.376, 3.388, -5.426], [3.38, 6.773, -5.384], [0.006, -0.004, -5.384], [0.009, 3.382, -5.426], [0.002, 6.775, -5.346], [3.38, 1.7, -4.192], [3.379, 5.075, -4.201], [3.383, 8.455, -4.174], [0.006, 1.694, -4.201], [0.004, 5.069, -4.192], [0.002, 8.468, -4.174], [5.077, 8.461, -2.992], [5.077, 1.692, -2.992], [5.077, 5.077, -2.992], [1.692, 8.461, -2.992], [1.692, 1.692, -2.992], [1.692, 5.077, -2.992], [5.077, 0.0, -1.795], [5.077, 3.384, -1.795], [5.077, 6.769, -1.795], [1.692, 0.0, -1.795], [1.692, 3.384, -1.795], [1.692, 6.769, -1.795], [0.0, 6.769, -0.598], [0.0, 0.0, -0.598], [0.0, 3.384, -0.598], [3.384, 6.769, -0.598], [3.384, 0.0, -0.598], [3.384, 3.384, -0.598], [0.0, 8.461, 0.598], [0.0, 1.692, 0.598], [0.0, 5.077, 0.598], [3.384, 8.461, 0.598], [3.384, 1.692, 0.598], [3.384, 5.077, 0.598], [1.692, 5.077, 1.795], [1.692, 8.461, 1.795], [1.692, 1.692, 1.795], [5.077, 5.077, 1.795], [5.077, 8.461, 1.795], [5.077, 1.692, 1.795], [1.692, 6.769, 2.992], [1.692, 0.0, 2.992], [1.692, 3.384, 2.992], [5.077, 6.769, 2.992], [5.077, 0.0, 2.992], [5.077, 3.384, 2.992], [3.383, 3.387, 4.183], [3.385, 6.769, 4.182], [3.384, -0.0, 4.189], [0.0, 3.385, 4.189], [-0.0, 6.771, 4.182], [0.001, -0.002, 4.183], [3.378, 5.08, 5.378], [3.392, 8.454, 5.381], [3.384, 1.699, 5.378], [-0.008, 5.085, 5.381], [0.006, 8.459, 5.378], [0.0, 1.687, 5.378], [5.076, 1.693, 6.567], [5.063, 5.082, 6.574], [5.09, 8.458, 6.574], [1.692, 1.693, 6.572], [1.684, 5.08, 6.573], [1.699, 8.46, 6.573], [5.079, 10.154, 7.759], [5.073, 3.386, 7.759], [5.077, 6.77, 7.783], [1.665, 3.395, 7.76], [1.718, 10.146, 7.761], [1.692, 6.77, 7.778], [3.371, 3.366, 8.906], [6.78, 0.021, 8.908], [3.416, 10.128, 8.998], [6.736, 3.412, 8.997], [3.393, 6.804, 8.991], [6.76, 6.736, 8.991], [3.508, 5.068, 10.134], [6.645, 8.472, 10.133], [3.478, 1.649, 10.208], [6.674, 1.739, 10.21], [3.487, 8.526, 10.385], [6.668, 5.015, 10.384], [1.693, 6.771, 10.891], [1.522, 10.157, 11.084], [1.863, 3.382, 11.084], [5.079, 6.772, 11.538], [5.55, 0.15, 11.958], [4.601, 3.234, 11.956], [0.164, 8.027, 12.904], [3.225, 5.512, 12.9], [3.269, 0.692, 12.877], [0.11, 2.691, 12.876], [0.57, 5.294, 13.185], [2.814, 8.246, 13.186], [0.738, 0.351, 13.792], [2.643, 3.032, 13.789], [5.074, 1.689, 14.627], [5.073, 6.773, 14.565], [5.042, 9.281, 14.636], [5.105, 4.259, 14.638], [0.857, 2.99, 15.492], [0.918, 8.004, 15.388], [2.512, 0.404, 15.507], [2.465, 5.53, 15.38], [6.756, 0.4, 16.416], [6.794, 5.513, 16.315], [3.385, 2.982, 16.412], [3.358, 8.034, 16.318], [5.938, 2.935, 17.275], [5.916, 8.049, 17.248], [4.206, 0.443, 17.288], [4.23, 5.5, 17.235], [1.683, 1.684, 18.207], [1.693, 6.782, 18.142], [1.674, 9.296, 18.185], [1.698, 4.244, 18.17], [4.223, 2.965, 19.075], [4.215, 8.031, 19.062], [5.917, 0.421, 19.103], [5.935, 5.513, 19.034], [3.351, 0.413, 19.995], [3.375, 5.516, 19.967], [6.777, 2.956, 19.977], [6.785, 8.047, 19.986], [2.477, 2.958, 20.876], [2.468, 8.059, 20.918], [0.903, 0.404, 20.941], [0.896, 5.513, 20.857]]}}, {"contact_face": "(100)", "contact_strains_percent": [6.5, 6.5], "area_angstrom2": 57.3, "formula": "As50B44Pt10Ti35", "electron_barrier_eV": 1.04, "hole_barrier_eV": 0.72, "interface_energy_J_per_m2": 0.33, "rough_electron_barriers_at_the_semiconductors_upper_and_lower_faces_from_the_field_in_its_middle_eV": [0.85, 1.23], "k_mesh": [4, 4, 1], "largest_force_eV_per_angstrom": 0.101, "relaxation_settled": true, "thickest_mixed_layer_angstrom": 1.1, "contact_atoms": 45, "contact_atoms_over_3.6_angstrom_from_the_semiconductors": 24, "structure_from_the_learned_potential": {"lattice_angstrom": [[3.384, 6.769, 0.0], [-6.769, 3.384, 0.0], [2.695, -2.108, 35.933]], "species": ["Ti", "Ti", "Pt", "Ti", "Ti", "Pt", "Ti", "Ti", "As", "Ti", "Ti", "As", "As", "Ti", "As", "As", "B", "B", "B", "B", "As", "As", "As", "As", "As", "B", "B", "B", "B", "B", "As", "As", "As", "As", "As", "B", "B", "B", "B", "B", "As", "As", "As", "As", "As", "B", "B", "B", "B", "B", "As", "As", "As", "As", "As", "B", "B", "B", "B", "B", "As", "As", "As", "As", "As", "B", "B", "B", "B", "B", "As", "As", "As", "As", "As", "B", "B", "B", "B", "B", "As", "As", "As", "As", "As", "B", "B", "B", "B", "B", "As", "As", "As", "As", "As", "B", "B", "B", "B", "B", "As", "As", "As", "As", "Ti", "Ti", "Ti", "Ti", "As", "Ti", "Ti", "Ti", "Pt", "Ti", "Pt", "Ti", "Ti", "Ti", "Ti", "Pt", "Pt", "Ti", "Ti", "Ti", "Ti", "Ti", "Ti", "Pt", "Pt", "Ti", "Ti", "Ti", "Ti", "Ti", "Ti", "Pt", "Pt", "Ti", "Ti"], "cartesian_positions_angstrom": [[-3.901, 8.807, -14.789], [-2.101, 3.603, -14.671], [-3.04, 6.266, -13.949], [-5.193, 3.969, -13.92], [1.013, 3.222, -13.746], [-1.318, 1.152, -13.706], [-0.953, 8.192, -13.639], [-0.005, 5.739, -13.463], [-1.067, 3.544, -12.145], [-3.523, 8.51, -12.024], [-3.209, 4.864, -11.792], [-4.802, 3.009, -11.584], [1.464, 6.778, -11.505], [0.183, 1.397, -11.407], [-1.552, 6.752, -11.411], [-5.016, 6.719, -11.254], [-3.277, 6.701, -10.153], [0.04, 3.402, -10.136], [-0.012, 6.816, -10.079], [-3.498, 3.364, -10.091], [-3.363, 8.453, -9.066], [-0.007, 5.083, -8.988], [-0.039, 1.688, -8.936], [-3.359, 1.718, -8.935], [-3.375, 5.033, -8.931], [1.71, 5.055, -7.823], [-1.702, 8.473, -7.798], [-1.674, 5.057, -7.76], [-5.111, 5.11, -7.76], [-1.689, 1.703, -7.74], [1.699, 6.752, -6.595], [-5.088, 3.389, -6.588], [-1.698, 6.779, -6.591], [1.7, 3.404, -6.576], [-1.687, 3.383, -6.551], [-0.0, 6.763, -5.393], [-3.39, 3.388, -5.38], [-3.383, 6.775, -5.383], [-6.771, 3.384, -5.385], [0.007, 3.389, -5.373], [-3.385, 1.69, -4.194], [-3.386, 5.081, -4.188], [-3.382, 8.465, -4.187], [0.002, 1.691, -4.188], [0.0, 5.08, -4.186], [1.692, 5.077, -2.992], [-1.692, 1.692, -2.992], [-1.692, 5.077, -2.992], [-1.692, 8.461, -2.992], [-5.077, 5.077, -2.992], [1.692, 6.769, -1.795], [-1.692, 3.384, -1.795], [-1.692, 6.769, -1.795], [-5.077, 3.384, -1.795], [1.692, 3.384, -1.795], [-3.384, 6.769, -0.598], [-6.769, 3.384, -0.598], [0.0, 3.384, -0.598], [0.0, 6.769, -0.598], [-3.384, 3.384, -0.598], [-3.384, 8.461, 0.598], [0.0, 1.692, 0.598], [0.0, 5.077, 0.598], [-3.384, 1.692, 0.598], [-3.384, 5.077, 0.598], [-1.692, 5.077, 1.795], [-1.692, 8.461, 1.795], [-5.077, 5.077, 1.795], [1.692, 5.077, 1.795], [-1.692, 1.692, 1.795], [-1.692, 6.769, 2.992], [-5.077, 3.384, 2.992], [-5.077, 6.769, 2.992], [1.692, 6.769, 2.992], [-1.692, 3.384, 2.992], [0.003, 3.39, 4.186], [0.002, 6.77, 4.185], [-3.385, 3.377, 4.193], [-3.39, 6.766, 4.184], [-3.387, 10.152, 4.178], [0.004, 5.087, 5.383], [-3.369, 1.683, 5.397], [-3.402, 5.072, 5.383], [-3.389, 8.462, 5.37], [0.002, 1.69, 5.365], [-1.708, 5.098, 6.556], [-1.703, 8.442, 6.558], [1.701, 5.1, 6.579], [-5.112, 5.066, 6.587], [-1.645, 1.674, 6.594], [-1.67, 3.402, 7.733], [-1.72, 6.772, 7.745], [1.658, 3.382, 7.753], [-5.109, 3.36, 7.78], [1.763, 6.768, 7.825], [-0.005, 6.838, 8.854], [-3.398, 3.37, 8.932], [-3.426, 6.736, 8.956], [-0.001, 3.534, 8.972], [-3.386, 9.96, 9.108], [0.011, 8.435, 10.124], [0.173, 5.276, 10.173], [-3.407, 5.086, 10.196], [-3.442, 8.174, 10.434], [-1.596, 3.417, 10.507], [-5.241, 3.375, 10.689], [1.327, 3.074, 10.741], [-1.485, 6.692, 11.382], [-0.483, 1.327, 11.364], [1.658, 5.978, 12.468], [-2.644, 1.842, 12.68], [-3.191, 4.596, 12.782], [-0.371, 4.152, 12.86], [-3.949, 7.142, 13.033], [-1.956, 9.051, 13.045], [0.571, 1.562, 13.688], [-1.083, 6.547, 13.925], [0.982, 4.473, 15.193], [-4.115, 2.928, 15.143], [1.386, 7.464, 15.062], [-3.675, 5.74, 15.196], [-3.415, 8.953, 15.195], [-1.532, 3.523, 15.069], [-1.157, 6.612, 16.339], [0.555, 1.582, 16.319], [1.777, 6.184, 17.54], [-3.209, 4.502, 17.518], [-0.289, 4.067, 17.513], [-2.0, 9.169, 17.492], [-2.446, 1.958, 17.462], [-4.063, 7.071, 17.515], [-1.139, 6.638, 18.716], [0.546, 1.513, 18.705], [1.085, 4.413, 19.878], [-4.158, 2.888, 19.839], [1.417, 7.414, 19.854], [-3.679, 5.781, 19.921], [-3.283, 8.756, 19.91], [-1.549, 3.597, 19.811]]}, "structure_relaxed_in_r2scan": {"lattice_angstrom": [[3.384, 6.769, 0.0], [-6.769, 3.384, 0.0], [2.523, -2.494, 36.012]], "species": ["Ti", "Ti", "Pt", "Ti", "Ti", "Pt", "Ti", "Ti", "As", "Ti", "Ti", "As", "As", "Ti", "As", "As", "B", "B", "B", "B", "As", "As", "As", "As", "As", "B", "B", "B", "B", "B", "As", "As", "As", "As", "As", "B", "B", "B", "B", "B", "As", "As", "As", "As", "As", "B", "B", "B", "B", "B", "As", "As", "As", "As", "As", "B", "B", "B", "B", "B", "As", "As", "As", "As", "As", "B", "B", "B", "B", "B", "As", "As", "As", "As", "As", "B", "B", "B", "B", "B", "As", "As", "As", "As", "As", "B", "B", "B", "B", "B", "As", "As", "As", "As", "As", "B", "B", "B", "B", "B", "As", "As", "As", "As", "Ti", "Ti", "Ti", "Ti", "As", "Ti", "Ti", "Ti", "Pt", "Ti", "Pt", "Ti", "Ti", "Ti", "Ti", "Pt", "Pt", "Ti", "Ti", "Ti", "Ti", "Ti", "Ti", "Pt", "Pt", "Ti", "Ti", "Ti", "Ti", "Ti", "Ti", "Pt", "Pt", "Ti", "Ti"], "cartesian_positions_angstrom": [[-3.849, 8.822, -14.776], [-2.103, 3.609, -14.613], [-3.01, 6.265, -13.972], [-5.172, 3.984, -13.895], [1.086, 3.269, -13.72], [-1.205, 1.105, -13.777], [-0.979, 8.158, -13.664], [0.037, 5.78, -13.515], [-1.08, 3.623, -12.122], [-3.544, 8.571, -12.082], [-3.25, 4.916, -11.748], [-4.846, 3.05, -11.557], [1.418, 6.845, -11.53], [0.143, 1.455, -11.474], [-1.538, 6.773, -11.415], [-5.038, 6.804, -11.23], [-3.296, 6.699, -10.118], [0.021, 3.433, -10.13], [-0.016, 6.811, -10.064], [-3.445, 3.341, -10.114], [-3.363, 8.472, -9.071], [-0.011, 5.089, -8.952], [-0.032, 1.676, -8.963], [-3.363, 1.708, -8.922], [-3.381, 5.014, -8.934], [1.725, 5.047, -7.811], [-1.711, 8.472, -7.79], [-1.687, 5.056, -7.75], [-5.105, 5.111, -7.771], [-1.682, 1.701, -7.744], [1.697, 6.75, -6.595], [-5.091, 3.392, -6.588], [-1.695, 6.777, -6.586], [1.697, 3.395, -6.572], [-1.684, 3.38, -6.55], [0.004, 6.762, -5.389], [-3.392, 3.392, -5.383], [-3.381, 6.774, -5.383], [-6.775, 3.381, -5.385], [0.006, 3.382, -5.367], [-3.387, 1.693, -4.193], [-3.386, 5.081, -4.187], [-3.382, 8.46, -4.186], [0.0, 1.686, -4.185], [0.001, 5.076, -4.185], [1.692, 5.077, -2.992], [-1.692, 1.692, -2.992], [-1.692, 5.077, -2.992], [-1.692, 8.461, -2.992], [-5.077, 5.077, -2.992], [1.692, 6.769, -1.795], [-1.692, 3.384, -1.795], [-1.692, 6.769, -1.795], [-5.077, 3.384, -1.795], [1.692, 3.384, -1.795], [-3.384, 6.769, -0.598], [-6.769, 3.384, -0.598], [0.0, 3.384, -0.598], [0.0, 6.769, -0.598], [-3.384, 3.384, -0.598], [-3.384, 8.461, 0.598], [0.0, 1.692, 0.598], [0.0, 5.077, 0.598], [-3.384, 1.692, 0.598], [-3.384, 5.077, 0.598], [-1.692, 5.077, 1.795], [-1.692, 8.461, 1.795], [-5.077, 5.077, 1.795], [1.692, 5.077, 1.795], [-1.692, 1.692, 1.795], [-1.692, 6.769, 2.992], [-5.077, 3.384, 2.992], [-5.077, 6.769, 2.992], [1.692, 6.769, 2.992], [-1.692, 3.384, 2.992], [0.005, 3.403, 4.192], [0.0, 6.768, 4.19], [-3.39, 3.381, 4.187], [-3.386, 6.776, 4.178], [-3.385, 10.158, 4.181], [0.008, 5.091, 5.414], [-3.389, 1.681, 5.387], [-3.388, 5.081, 5.363], [-3.384, 8.462, 5.376], [0.013, 1.699, 5.365], [-1.725, 5.098, 6.574], [-1.712, 8.442, 6.58], [1.727, 5.11, 6.608], [-5.067, 5.085, 6.558], [-1.674, 1.69, 6.545], [-1.704, 3.378, 7.726], [-1.732, 6.759, 7.801], [1.676, 3.373, 7.777], [-5.088, 3.387, 7.751], [1.76, 6.822, 7.796], [0.023, 6.764, 8.873], [-3.406, 3.282, 8.939], [-3.436, 6.665, 9.077], [-0.035, 3.394, 8.905], [-3.335, 10.326, 9.002], [-0.083, 8.336, 10.179], [0.19, 5.188, 10.176], [-3.451, 4.938, 10.269], [-3.472, 7.901, 10.782], [-1.6, 3.281, 10.545], [-5.468, 3.223, 10.695], [1.177, 2.798, 10.639], [-1.492, 6.397, 11.565], [-0.598, 1.216, 11.605], [1.578, 5.706, 12.517], [-2.8, 1.606, 12.772], [-3.236, 4.278, 12.834], [-0.409, 3.802, 12.942], [-3.996, 6.779, 13.149], [-2.057, 8.721, 13.157], [0.53, 1.289, 13.846], [-1.151, 6.112, 14.01], [0.904, 4.103, 15.238], [-4.297, 2.71, 15.245], [1.241, 7.165, 15.18], [-3.787, 5.377, 15.307], [-3.583, 8.775, 15.262], [-1.67, 3.115, 15.204], [-1.259, 6.246, 16.401], [0.421, 1.291, 16.434], [1.538, 5.753, 17.657], [-3.198, 4.169, 17.692], [-0.409, 3.711, 17.585], [-2.132, 8.784, 17.607], [-2.742, 1.558, 17.526], [-4.047, 6.773, 17.51], [-1.262, 6.238, 18.82], [0.423, 1.079, 18.811], [1.003, 3.886, 19.94], [-4.281, 2.594, 19.958], [1.294, 7.052, 19.918], [-3.831, 5.372, 19.985], [-3.473, 8.424, 19.998], [-1.631, 3.081, 19.906]]}}, {"contact_face": "(100)", "contact_strains_percent": [-4.7, -4.7], "area_angstrom2": 45.8, "formula": "As36B30Pt10Ti34", "electron_barrier_eV": 1.06, "hole_barrier_eV": 0.7, "interface_energy_J_per_m2": 0.27, "depth_of_the_deepest_atom_whose_bonding_differs_from_the_bulks_angstrom": 3.6, "k_mesh": [4, 4, 1], "largest_force_eV_per_angstrom": 0.054, "relaxation_settled": true, "thickest_mixed_layer_angstrom": 0.0, "contact_atoms": 44, "contact_atoms_over_3.6_angstrom_from_the_semiconductors": 26, "structure_from_the_learned_potential": {"lattice_angstrom": [[6.769, 0.0, 0.0], [0.0, 6.769, 0.0], [0.002, -0.009, 34.583]], "species": ["Ti", "Ti", "Ti", "Ti", "Ti", "Ti", "Pt", "Pt", "Ti", "Ti", "As", "Ti", "As", "As", "As", "B", "B", "B", "As", "As", "As", "As", "B", "B", "B", "B", "As", "As", "As", "As", "B", "B", "B", "B", "As", "As", "As", "As", "B", "B", "B", "B", "As", "As", "As", "As", "B", "B", "B", "B", "As", "As", "As", "As", "B", "B", "B", "B", "As", "As", "As", "As", "B", "B", "B", "B", "As", "As", "As", "As", "B", "B", "B", "As", "As", "As", "Ti", "As", "Ti", "Ti", "Pt", "Pt", "Ti", "Ti", "Ti", "Ti", "Ti", "Ti", "Ti", "Ti", "Ti", "Ti", "Pt", "Pt", "Ti", "Ti", "Pt", "Pt", "Ti", "Ti", "Ti", "Ti", "Ti", "Ti", "Ti", "Ti", "Ti", "Ti", "Pt", "Pt"], "cartesian_positions_angstrom": [[1.651, 3.337, -12.706], [5.046, 6.736, -12.66], [4.126, 4.272, -11.592], [5.96, 2.428, -11.539], [2.49, 5.91, -11.524], [0.788, 0.771, -11.462], [6.711, 5.006, -11.45], [3.369, 1.688, -11.437], [1.664, 3.365, -9.902], [5.047, 6.707, -9.665], [3.236, 5.151, -9.153], [5.049, 3.425, -9.123], [0.046, 1.596, -9.036], [0.03, 5.125, -8.921], [3.319, 1.591, -8.897], [1.699, 5.072, -7.751], [1.661, 1.668, -7.709], [5.093, 1.659, -7.675], [5.074, 6.694, -6.616], [5.084, 3.481, -6.592], [1.695, 3.382, -6.549], [1.69, 6.749, -6.539], [3.401, 3.383, -5.383], [3.394, 6.774, -5.387], [-0.012, 3.394, -5.382], [-0.014, 6.759, -5.386], [3.388, 5.081, -4.186], [3.389, 1.693, -4.188], [-0.003, 5.08, -4.179], [-0.002, 1.691, -4.194], [5.077, 1.692, -2.992], [5.077, 5.077, -2.992], [1.692, 1.692, -2.992], [1.692, 5.077, -2.992], [5.077, 3.384, -1.795], [5.077, 6.769, -1.795], [1.692, 3.384, -1.795], [1.692, 6.769, -1.795], [0.0, 6.769, -0.598], [0.0, 3.384, -0.598], [3.384, 6.769, -0.598], [3.384, 3.384, -0.598], [0.0, 1.692, 0.598], [0.0, 5.077, 0.598], [3.384, 1.692, 0.598], [3.384, 5.077, 0.598], [1.692, 5.077, 1.795], [1.692, 1.692, 1.795], [5.077, 5.077, 1.795], [5.077, 1.692, 1.795], [1.692, 6.769, 2.992], [1.692, 3.384, 2.992], [5.077, 6.769, 2.992], [5.077, 3.384, 2.992], [3.384, 3.386, 4.19], [3.383, 6.768, 4.195], [-0.001, 3.381, 4.182], [0.001, 6.767, 4.183], [3.381, 5.073, 5.394], [3.383, 1.698, 5.387], [0.001, 5.07, 5.372], [0.003, 1.692, 5.38], [5.075, 1.706, 6.578], [1.694, 1.701, 6.586], [1.677, 5.059, 6.584], [5.086, 5.062, 6.578], [1.667, 6.763, 7.733], [5.074, 0.001, 7.743], [5.18, 3.387, 7.785], [1.607, 3.379, 7.817], [3.358, 3.394, 8.861], [3.357, 6.731, 8.899], [6.762, 0.003, 8.95], [3.286, 1.622, 10.084], [0.046, 5.099, 10.11], [3.291, 5.118, 10.222], [5.118, 3.351, 10.32], [0.074, 1.54, 10.35], [1.633, 3.349, 10.84], [5.056, 6.738, 11.093], [3.38, 1.67, 12.624], [6.696, 5.013, 12.64], [2.46, 5.857, 12.66], [0.838, 0.789, 12.718], [4.12, 4.257, 12.735], [5.966, 2.427, 12.79], [1.659, 3.345, 13.85], [5.032, 6.719, 13.899], [2.517, 0.824, 15.237], [5.901, 4.197, 15.26], [4.171, 2.481, 15.248], [0.797, 5.855, 15.252], [6.738, 1.646, 15.283], [3.338, 5.033, 15.265], [1.653, 3.334, 16.563], [5.037, 6.724, 16.563], [3.347, 1.646, 17.886], [6.731, 5.03, 17.887], [0.801, 0.806, 17.892], [4.18, 4.194, 17.882], [2.506, 5.868, 17.885], [5.895, 2.478, 17.894], [1.656, 3.336, 19.214], [5.034, 6.72, 19.214], [2.523, 0.818, 20.537], [5.896, 4.202, 20.515], [4.181, 2.472, 20.528], [0.786, 5.866, 20.524], [6.732, 1.639, 20.511], [3.344, 5.04, 20.493]]}, "structure_relaxed_in_r2scan": {"lattice_angstrom": [[6.769, 0.0, 0.0], [0.0, 6.769, 0.0], [0.007, -0.025, 34.585]], "species": ["Ti", "Ti", "Ti", "Ti", "Ti", "Ti", "Pt", "Pt", "Ti", "Ti", "As", "Ti", "As", "As", "As", "B", "B", "B", "As", "As", "As", "As", "B", "B", "B", "B", "As", "As", "As", "As", "B", "B", "B", "B", "As", "As", "As", "As", "B", "B", "B", "B", "As", "As", "As", "As", "B", "B", "B", "B", "As", "As", "As", "As", "B", "B", "B", "B", "As", "As", "As", "As", "B", "B", "B", "B", "As", "As", "As", "As", "B", "B", "B", "As", "As", "As", "Ti", "As", "Ti", "Ti", "Pt", "Pt", "Ti", "Ti", "Ti", "Ti", "Ti", "Ti", "Ti", "Ti", "Ti", "Ti", "Pt", "Pt", "Ti", "Ti", "Pt", "Pt", "Ti", "Ti", "Ti", "Ti", "Ti", "Ti", "Ti", "Ti", "Ti", "Ti", "Pt", "Pt"], "cartesian_positions_angstrom": [[1.658, 3.354, -12.701], [5.045, 6.746, -12.645], [4.121, 4.271, -11.682], [5.964, 2.471, -11.654], [2.481, 5.922, -11.569], [0.815, 0.799, -11.546], [6.694, 5.032, -11.45], [3.406, 1.697, -11.452], [1.651, 3.391, -9.961], [5.048, 6.703, -9.593], [3.245, 5.146, -9.129], [5.043, 3.41, -9.161], [0.084, 1.594, -9.064], [0.035, 5.124, -8.917], [3.272, 1.585, -8.936], [1.705, 5.078, -7.75], [1.655, 1.653, -7.697], [5.089, 1.677, -7.703], [5.074, 6.708, -6.651], [5.081, 3.458, -6.612], [1.693, 3.38, -6.55], [1.688, 6.743, -6.531], [3.402, 3.375, -5.388], [3.406, 6.777, -5.396], [-0.016, 3.382, -5.386], [-0.026, 6.763, -5.394], [3.392, 5.078, -4.195], [3.391, 1.69, -4.189], [-0.009, 5.076, -4.188], [-0.006, 1.688, -4.194], [5.077, 1.692, -2.992], [5.077, 5.077, -2.992], [1.692, 1.692, -2.992], [1.692, 5.077, -2.992], [5.077, 3.384, -1.795], [5.077, 6.769, -1.795], [1.692, 3.384, -1.795], [1.692, 6.769, -1.795], [0.0, 6.769, -0.598], [0.0, 3.384, -0.598], [3.384, 6.769, -0.598], [3.384, 3.384, -0.598], [0.0, 1.692, 0.598], [0.0, 5.077, 0.598], [3.384, 1.692, 0.598], [3.384, 5.077, 0.598], [1.692, 5.077, 1.795], [1.692, 1.692, 1.795], [5.077, 5.077, 1.795], [5.077, 1.692, 1.795], [1.692, 6.769, 2.992], [1.692, 3.384, 2.992], [5.077, 6.769, 2.992], [5.077, 3.384, 2.992], [3.384, 3.386, 4.188], [3.383, 6.768, 4.193], [-0.002, 3.383, 4.185], [0.001, 6.768, 4.196], [3.381, 5.07, 5.392], [3.383, 1.698, 5.386], [-0.0, 5.065, 5.386], [0.002, 1.701, 5.392], [5.068, 1.71, 6.585], [1.701, 1.714, 6.592], [1.687, 5.049, 6.592], [5.075, 5.059, 6.584], [1.667, 6.764, 7.727], [5.073, 0.0, 7.747], [5.152, 3.387, 7.809], [1.632, 3.38, 7.849], [3.37, 3.395, 8.9], [3.347, 6.73, 8.892], [6.771, 0.011, 8.946], [3.277, 1.578, 10.131], [0.047, 5.11, 10.113], [3.286, 5.158, 10.26], [5.102, 3.349, 10.358], [0.069, 1.55, 10.326], [1.626, 3.353, 10.788], [5.081, 6.725, 11.158], [3.385, 1.708, 12.647], [6.72, 4.997, 12.645], [2.486, 5.886, 12.741], [0.841, 0.784, 12.765], [4.159, 4.267, 12.85], [5.959, 2.424, 12.88], [1.664, 3.348, 13.84], [5.041, 6.729, 13.896], [2.519, 0.823, 15.251], [5.919, 4.198, 15.29], [4.179, 2.488, 15.283], [0.814, 5.862, 15.26], [6.751, 1.647, 15.311], [3.351, 5.038, 15.306], [1.667, 3.344, 16.559], [5.051, 6.729, 16.56], [3.356, 1.648, 17.889], [6.745, 5.037, 17.89], [0.813, 0.813, 17.891], [4.197, 4.196, 17.89], [2.522, 5.874, 17.888], [5.903, 2.49, 17.89], [1.667, 3.343, 19.219], [5.05, 6.727, 19.22], [2.529, 0.809, 20.528], [5.905, 4.209, 20.49], [4.194, 2.47, 20.496], [0.8, 5.872, 20.52], [6.744, 1.64, 20.474], [3.353, 5.041, 20.469]]}}], "notes_on_the_results": {"notes": ["in cells 1, 2 and 3 the two interfaces together are rich in the semiconductor's anions, as the search could choose among a face's endings and add atoms; a real contact with fewer to draw on could have another barrier", "the search could add or remove atoms at the chemical potentials given, as if from a reservoir, and the interface energy includes what that gained; had the two crystals been their only source, with pure elements left over, the same cells would give 0.82 J/m², or less if those elements reacted in turn"]}, "run_times": ["structure search with the learned potential PET-MAD, 3 runs (110 to 162 atoms): 395 to 788 s each on 16 vCPUs (Intel Xeon).", "r²SCAN relaxation in our DFT code, 3 runs (110 to 162 atoms): 89 to 456 s each on 16 vCPUs (AMD EPYC).", "r²SCAN single point in our DFT code (162 atoms): 2,100 s on 16 vCPUs (Intel Xeon).", "r²SCAN single point in our DFT code, 2 runs (110 to 139 atoms): 124 to 184 s each on 16 vCPUs (AMD EPYC, Intel Xeon)."]}